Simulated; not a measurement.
{"formula": "BP", "space_group": "F-43m", "property": "the volume at which its energy is least, and the bulk modulus", "method": {"name": "AFQMC on the volume, starting from the crystal as relaxed in r²SCAN", "program": "Our DFT code; VASP 6.6.1", "by_quantity": ["bulk modulus: AFQMC, under hydrostatic pressure; in a supercell of 8 atoms, carried to the infinite crystal by the RPA", "volume: AFQMC; in a supercell of 8 atoms, carried to the infinite crystal by the RPA"], "in_general": "Auxiliary-field quantum Monte Carlo (AFQMC), without a constraint, in a supercell of up to 168 electrons, carried to the infinite crystal by Hartree–Fock and the random-phase approximation (RPA). It takes three volumes, without vibrations. For twelve simple crystals its volumes lay 0.9% above the measurements in Goldzak et al. (2022) on average, and r²SCAN's 1.2%. Its bulk moduli missed by 2% (at most 8%), and r²SCAN's by 3%. Our DFT code does the random walk, with harder atomic datasets than a ground state's, at their own cutoff. VASP gives Hartree–Fock and the RPA. Our own scripts choose the supercells, extrapolate in the basis and the k-mesh, and add the parts.", "caveats": ["Our DFT code calculated the energy by auxiliary-field quantum Monte Carlo (AFQMC) at 10.56, 11.67 and 12.90 Å³ per atom, in a supercell of 8 atoms at one k-point, with a basis made from PBEsol's orbitals. VASP carried it to the infinite crystal by the random-phase approximation (RPA) on Hartree–Fock orbitals.", "The errors are judged from the walk's noise, and from our tests on other crystals against measurements and in larger supercells."]}, "notes": ["Our DFT code calculated the energy by auxiliary-field quantum Monte Carlo (AFQMC) at 10.56, 11.67 and 12.90 Å³ per atom, in a supercell of 8 atoms at one k-point, with a basis made from PBEsol's orbitals. VASP carried it to the infinite crystal by the random-phase approximation (RPA) on Hartree–Fock orbitals.", "The errors are judged from the walk's noise, and from our tests on other crystals against measurements and in larger supercells. The curve's shape is r²SCAN's: the volume takes only its slope from AFQMC, and the bulk modulus its curvature too."], "values": {"volume_by_AFQMC_in_Å³_per_atom": 11.64, "correction_by_AFQMC_to_the_volume_in_%": -0.3, "bulk_modulus_by_AFQMC_in_GPa": 169}, "structure": {"cell": {"a": 4.537}, "sites": [["B", "4a", 0, 0, 0], ["P", "4c", 0.25, 0.25, 0.25]], "relaxed_in": "r²SCAN", "starting_structure": "a measured one from the Crystallography Open Database"}, "notes_on_the_results": {"notes": ["Volume by AFQMC: 11.64 ± 0.13 Å³ per atom, with the atoms at rest, which is 0.3% smaller than r²SCAN's 11.67. That makes a = 4.532 ± 0.016 Å. The difference is no more than the error, so it doesn't settle which volume is the larger.", "Bulk modulus by AFQMC: 169 ± 11 GPa, at that volume. On the same path r²SCAN gives 169 GPa, at its own volume.", "From the smallest volume to the largest, AFQMC's energy changes by 1 meV per atom, and r²SCAN's by −7. Of AFQMC's, Hartree–Fock gives −78, the RPA's correlation 113 and the walk −34.", "Found in the same way, and set against r²SCAN's, the volume with Hartree–Fock alone is about 3% larger, and with the RPA on Hartree–Fock orbitals it is about 2% smaller."], "on_the_method": {"uncertainty_of_the_calculation": {"bulk modulus": "11 GPa", "volume": "0.13 Å³ per atom"}}}, "run_times": {"this_calculation": ["Our DFT code, PBEsol ground state (2 atoms, 150 k-points): 2 s on 4 vCPUs (Intel Xeon).", "Our DFT code, r²SCAN relaxation in a fixed cell, 3 runs (2 atoms, 12×12×12 k-mesh, 1 step): 2 s each on 4 vCPUs (Intel Xeon), summing to 6 s.", "Our DFT code, free-projection AFQMC energy with its PBEsol orbitals, 3 runs (8 atoms, 1 k-point, 32 correlated electrons, 104 orbitals): from 1.9 min (statistical error of 0.8 meV per atom) to 2.1 min (statistical error of 0.7 meV per atom) on 16 vCPUs (Intel Xeon), summing to 6.1 min."]}}